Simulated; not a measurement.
{"step": "CH3NH* → CH2NH* + H*", "face": "IrSi(011)", "about": "Part of a network of reactions for the thermal atomic layer deposition of IrSi on itself. The slab was cut from the crystal at rev-vdW-DF2's lattice (a = 5.556, b = 3.295, c = 6.265 Å), and is 7.4 Å thick, with its lowest 50% of atoms held and Si outermost. In rev-vdW-DF2 it had the lowest surface energy, by only 1 to 3%, of 38 endings of 9 low-index faces that aren't polar, each in its smallest cell, at chemical potentials midway between those of the film's equilibria with its two neighbouring solids. In rev-vdW-DF2's tests of this slab with Cl, CO and an adatom, a finer k-mesh than the energies' moved an energy of adsorption by up to 0.03 eV (1.6%), and more held layers by 0.07 eV (4.1%), where the percentages are of those energies' mean size.", "method": "Plane-wave PAW DFT in our DFT code. rev-vdW-DF2 made the structures and vibrations, from starts that learned potentials proposed, and r²SCAN+rVV10, optB88-vdW and RPBE are single points on those structures. optB88-vdW is close kin to rev-vdW-DF2, so their agreement shows little, and RPBE has no dispersion, so it binds large fragments too weakly. A star marks what is adsorbed. Each fragment is alone in its cell on a clean face, where a film that grows is crowded and rough. Energies are electronic, with no zero-point energy unless they say so. The slab is Ir48Si48, with its lowest 48 atoms held, in a cell of 1.57 nm² by 25 Å, with a dipole correction. Its k-mesh is 2×2 shifted for structures and 2×2 shifted for energies, which are extrapolated from a Gaussian smearing of 0.2 eV. Each energy had a search for lower electronic states. rev-vdW-DF2's also tested for a magnet, and the other methods have spin only where it found one. Wavenumbers are with the slab held still, so by the reduced mass the stretch of a bond to one of its atoms is too low, by up to about half where that atom is much the lighter. Reactants and products are each at their lowest found, and apart, from runs that aren't among those timed here. Atoms count as bonded within 1.22 times the sum of their covalent radii plus 0.1 Å, and hollows of different stacking aren't told apart.", "search": "The learned potential PET-MAD began 18 scans and 40 guesses with the bonds half made, and refined the lowest, which it also tried at 24 other places. Another learned potential climbed from 32 copies of the lowest tops. DFT tried 3 of the lowest paths, and a lower one may exist. Moves between sites and conformers are taken to be faster than the step. One calculator jumped between all these structures, which is the likely cause of any warning on its trajectory's energy.", "known_errors": ["Against 15 barriers of small molecules on Ru, Rh, Ir and NiAl, derived from measurements (three are those of functionals that match molecular beams, one of them RPBE), the mean absolute error was 0.41 eV (46% of the mean size) in rev-vdW-DF2, 0.50 (55%) in r²SCAN+rVV10, 0.35 (39%) in optB88-vdW and 0.16 (18%) in RPBE. On average rev-vdW-DF2 put the 7 from the gas 0.56 eV (77%) too low, the 5 splittings on the surface 0.29 eV (31%) too low and the 3 recombinations 0.28 eV (22%) too high. In rev-vdW-DF2, 29 differences between them of over 0.2 eV (0.87 on average) were 58% off, and 86% had the right sign. So rev-vdW-DF2 missed our pass mark (0.2 eV and 25%, with differences under 50% off and 85% right in sign). RPBE met it. Trends between faces are barely tested. No measured case had a halogen, a precursor or a large ligand, or was on Mo or a silicide.", "A random 162 steps were searched again on PET-MAD alone, about three times as hard and from another seed. In rev-vdW-DF2 its top was over 0.1 eV lower (about 14% of a typical barrier) in 24, and that much higher in 11. Only 10 of the lower ones were converged saddles that lead to the products, and those were at most 0.5 eV lower.", "As a test of the program alone, VASP made r²SCAN+rVV10 single points on the same structures for 1099 steps of smaller fragments without spin. Its barriers differed from our DFT code's by a mean 0.004 eV (0.6% of their mean size), and by at most 0.03."], "outcome": "The top is a saddle that was converged on DFT's forces, with a negative curvature along its mode. DFT relaxations from its two sides gave the structures before and after it. Those could stop at 0.05 eV/Å, so either may be a shelf and no true minimum.", "top_above_the_reactants_eV": {"rev-vdW-DF2": 0.8, "r²SCAN+rVV10": 0.8, "optB88-vdW": 0.86, "RPBE": 0.93, "range": "0.13 eV, 15% of their mean size (0.06 eV without RPBE)"}, "reaction_energy_eV": {"rev-vdW-DF2": 0.42, "r²SCAN+rVV10": 0.29, "optB88-vdW": 0.55, "RPBE": 0.72, "range": "0.43 eV, 87% of their mean size (0.26 eV without RPBE)", "signs": "agree"}, "rates": {"about": "By transition-state theory, at kT/h over the highest in free energy of the top and the two sides, with no tunnelling, diffusion or count of equivalent paths. Where two fragments meet, a constant is per site, and is to be multiplied by both coverages. The adsorbate's atoms vibrate harmonically on a rigid slab, with imaginary modes and those under 50 cm⁻¹ raised to that, which understates the entropy of what is loosely bound.", "°C": [200, 300, 400], "forward": {"rev-vdW-DF2_zero_point_change_to_the_top_eV": -0.12, "rev-vdW-DF2_prefactor_over_the_top_at_300_°C_per_s": "5.2e+11", "log10_rate_constant_per_s": {"rev-vdW-DF2": [4.5, 5.7, 6.6], "r²SCAN+rVV10": [4.5, 5.7, 6.7], "optB88-vdW": [3.9, 5.3, 6.2], "RPBE": [3.1, 4.6, 5.7], "range": [1.4, 1.1, 1.0], "range_without_RPBE": [0.6, 0.4, 0.5]}}, "backward": {"rev-vdW-DF2_zero_point_change_to_the_top_eV": -0.03, "rev-vdW-DF2_prefactor_over_the_top_at_300_°C_per_s": "2.0e+13", "log10_rate_constant_per_s": {"rev-vdW-DF2": [9.6, 10.3, 10.8], "r²SCAN+rVV10": [8.1, 9.1, 9.8], "optB88-vdW": [10.4, 10.9, 11.3], "RPBE": [11.4, 11.8, 12.1], "range": [3.3, 2.7, 2.3], "range_without_RPBE": [2.3, 1.8, 1.5]}}}, "in_rev-vdW-DF2": {"apart": {"CH3NH*": "N to 1 Si", "CH2NH*": "C to 1 Si; N to 1 Ir and 1 Si", "H*": "H to 1 Ir"}, "along_the_path": {"before": {"eV_against_the_top_on_the_structures_mesh": -0.77, "parting_C1–H3_Å": 1.1, "bonded": "N to 1 Si"}, "top": {"eV_against_the_top_on_the_structures_mesh": 0.0, "parting_C1–H3_Å": 1.73, "bonded": "H to 1 Si; N to 1 Si"}, "after": {"eV_against_the_top_on_the_structures_mesh": -0.16, "parting_C1–H3_Å": 3.02, "bonded": "H to 1 Si; N to 1 Si"}}, "at_the_top": {"bonds_to_the_slab_Å": {"H3–Si(s)": [1.62], "N5–Si(s)": [1.84]}, "own_bonds_Å": {"C1–H2": 1.09, "C1–H4": 1.09, "C1–N5": 1.33, "N5–H6": 1.02}, "bader_charge_e": -0.76, "bader_charges_e": {"C1": 0.54, "H2": 0.09, "H3": -0.46, "H4": 0.07, "N5": -1.4, "H6": 0.4}, "work_function_eV": {"clean": 4.95, "with_it": 4.39}, "largest_move_of_a_slab_atom_Å": 0.22, "wavenumbers_cm-1": "545i 93 203 273 354 478 558 744 892 1017 1085 1288 1367 1438 1516 3025 3135 3401", "structure_Å": "C1 0.00 0.00 2.48; H2 -0.95 0.48 2.26; H3 0.77 1.33 1.69; H4 0.48 0.21 3.44; N5 0.28 -1.13 1.85; H6 1.11 -1.63 2.17; Si(s) 1.03 1.73 0.14; Si(s) -0.21 -1.48 0.11"}}, "run_times": ["a search for a fragment's poses with the learned potential PET-MAD (102 atoms): 171 s on 16 vCPUs (AMD EPYC).", "a search for a step's saddles with the learned potential PET-MAD (102 atoms): 789 s on 16 vCPUs (Intel Xeon).", "rev-vdW-DF2 search for a saddle and its ends in our DFT code, with the learned potential PET-MAD choosing the steps (102 atoms): 824 s on 16 vCPUs (AMD EPYC).", "rev-vdW-DF2 relaxation of a slab in our DFT code (96 atoms): 55 s on 16 vCPUs (AMD EPYC).", "rev-vdW-DF2 single point on a slab in our DFT code, with a search for lower electronic states, 3 runs (96 to 102 atoms): 29 to 407 s each on 16 vCPUs (AMD EPYC, Intel Xeon).", "r²SCAN+rVV10 single point on a slab in our DFT code, with a search for lower electronic states, 2 runs (96 to 102 atoms): 116 to 216 s each on 16 vCPUs (AMD EPYC).", "optB88-vdW single point on a slab in our DFT code, with a search for lower electronic states, 2 runs (96 to 102 atoms): 31 to 126 s each on 16 vCPUs (AMD EPYC, Intel Xeon).", "RPBE single point on a slab in our DFT code, with a search for lower electronic states, 2 runs (96 to 102 atoms): 21 to 37 s each on 16 vCPUs (AMD EPYC).", "searches for saddles and their ends with a learned potential, and not DFT (102 atoms): 9 s on one shared H100.", "rev-vdW-DF2 force constants of an adsorbate by finite differences in our DFT code (102 atoms): 674 s on 16 vCPUs (AMD EPYC)."]}